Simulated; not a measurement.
{"formula": "YZnF5", "space_group": "C2/c", "property": "Seebeck coefficient against doping and temperature", "of": {"carriers": "electrons"}, "method": {"name": "Boltzmann equation at a constant relaxation time, on r²SCAN's bands with spin–orbit coupling", "program": "The DFT code and BoltzTraP2 26.3.1", "known_error": "In our only tests with gaps over 1 eV in r²SCAN, on three oxides and TiCoSb, whose gaps reach 2.2 eV, it fell short of all 14 measured coefficients, typically by a third."}, "notes": ["BoltzTraP2 interpolated the bands from 171 k-points that symmetry leaves distinct, and misses further points near the edges by about 1 meV.", "Each mass is that of one parabolic band with as many electrons and the same conductivity or Seebeck coefficient.", "The values without an axis are for grains of all orientations side by side. In so low a symmetry the axes are the conductivity's principal ones, which are found anew at each doping and temperature.", "While one sign of carrier conducts, the coefficient depends on how the relaxation time changes with energy, and not on its length. The second set of values has scattering in proportion to the density of states, which in doped crystals missed measurements by more, nearly always falling short, and sometimes had the wrong sign.", "The highest power factor is sought among the dopings of 10¹⁷ to 10²¹ per cm³ that give the coefficient the carriers' own sign, and leave the Fermi level within 0.5 eV of the gap.", "Doping only moves the Fermi level in the static crystal's bands, which is crude at 10²¹ per cm³. Phonon drag and polarons are left out, and whether the crystal can be so doped or so heated isn't calculated.", "The remaining notes are on the crystal's structure and ground state.", "The gap of a halide in r²SCAN is typically 25 to 35% too narrow, by our tests."], "caution": "Some of these results are doubtful; see the notes after them.", "structure": {"cell": {"a": 8.953, "b": 6.641, "c": 7.505, "beta": 114.47}, "sites": [["Y", "4e", 0, 0.4451, 0.25], ["Zn", "4a", 0, 0, 0], ["F", "4e", 0, 0.1073, 0.25], ["F", "8f", 0.0108, 0.3134, 0.9648], ["F", "8f", 0.2391, 0.0275, 0.6247]], "relaxed_in": "r²SCAN", "starting_structure": "a calculated one from the Alexandria database"}, "values": {"net_doping_per_cm3": [1e+18, 1e+19, 1e+20, 1e+21], "seebeck_coefficient_microvolt_per_K": {"300 K": [-424, -232, -79, null], "600 K": [-514, -318, -139, null], "900 K": [-568, -370, -183, null]}, "seebeck_coefficient_with_scattering_by_density_of_states_microvolt_per_K": {"300 K": [-375, -188, -54, null], "600 K": [-466, -272, -102, null], "900 K": [-519, -322, -140, null]}, "seebeck_coefficient_by_axis_microvolt_per_K": {"best conducting": {"300 K": [-424, -232, -78, null], "600 K": [-514, -317, -138, null], "900 K": [-566, -369, -182, null]}, "second": {"300 K": [-424, -232, -80, null], "600 K": [-515, -319, -140, null], "900 K": [-569, -372, -185, null]}, "third": {"300 K": [-424, -232, -79, null], "600 K": [-515, -318, -140, null], "900 K": [-568, -370, -183, null]}}, "conductivity_over_relaxation_time_1e18_per_ohm_m_s": {"300 K": [0.048, 0.47, 4.6, null], "600 K": [0.047, 0.46, 4.6, null], "900 K": [0.046, 0.45, 4.5, null]}, "conductivity_over_relaxation_time_by_axis_1e18_per_ohm_m_s": {"best conducting": {"300 K": [0.049, 0.49, 4.7, null], "600 K": [0.048, 0.48, 4.7, null], "900 K": [0.046, 0.46, 4.5, null]}, "second": {"300 K": [0.047, 0.47, 4.6, null], "600 K": [0.046, 0.46, 4.5, null], "900 K": [0.045, 0.45, 4.5, null]}, "third": {"300 K": [0.047, 0.47, 4.6, null], "600 K": [0.046, 0.46, 4.5, null], "900 K": [0.045, 0.45, 4.4, null]}}, "fermi_level_above_the_conduction_band_bottom_eV": {"300 K": [-0.06, 0.0, 0.13, null], "600 K": [-0.18, -0.06, 0.11, null], "900 K": [-0.32, -0.13, 0.08, null]}, "conductivity_mass_in_electron_masses": {"300 K": [0.59, 0.59, 0.61, null], "600 K": [0.61, 0.61, 0.62, null], "900 K": [0.62, 0.62, 0.63, null]}, "seebeck_mass_in_electron_masses": {"300 K": [0.58, 0.59, 0.59, null], "600 K": [0.59, 0.59, 0.59, null], "900 K": [0.59, 0.59, 0.6, null]}, "highest_power_factor_over_relaxation_time_1e10_W_per_m_K2_s": {"300 K": 3.2, "600 K": 8.9, "900 K": 16}, "doping_at_that_power_factor_per_cm3": {"300 K": 4e+19, "600 K": 1e+20, "900 K": 2e+20}, "seebeck_coefficient_at_that_power_factor_microvolt_per_K": {"300 K": -131, "600 K": -134, "900 K": -135}, "gap_of_these_bands_eV": 5.92}, "ground_state": {"method": "r²SCAN", "program": "dft", "energy_above_hull_meV_per_atom": 65, "magnetic_order": "none"}, "notes_on_the_results": {"notes": ["The bands have a gap of 5.92 eV, against a gap of 5.92 eV without spin–orbit coupling.", "Within 0.3 eV of their bottom, the conduction bands have minima at Γ (one valley).", "A null Seebeck coefficient at one doping is where the Fermi level would lie over 0.5 eV beyond the gap, which wasn't calculated."]}, "run_times": {"this_property": ["r²SCAN+SOC single point with band energies, 2 runs (14 atoms, 48 k-points): 26 s (bands at 70 k-points) and 31 s (bands at 133 k-points) on 16 vCPUs (Intel Xeon).", "BoltzTraP2, band interpolation and Boltzmann transport (14 atoms, 5 bands, 171 irreducible k-points): 3 s on 4 vCPUs (AMD EPYC).", "BoltzTraP2, band interpolation and search for valleys (14 atoms, 5 bands, 171 irreducible k-points): 2 s on 4 vCPUs (AMD EPYC).", "Together these used 16 vCPU-minutes."]}}